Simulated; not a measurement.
{"material": "amorphous SiO₂/largely crystalline HfO₂ with an oxide layer of 50% Na and 50% Tc, at 10.9×10¹⁴ cations/cm²", "family": "thinner and thicker dipole layers between amorphous silica and largely crystalline hafnia", "design": {"dopant": "Na", "codopant": "Tc", "share": 50, "cations": 12}, "added_cations_1e14_per_cm2": {"Na": 5.44, "Tc": 5.44}, "method": "Learned potentials made this structure. NEP89 quenched the two films, and PET-MAD relaxed them, and then, with every mass set to 25 u, melted the middle of the stack at 5000 K, held it at 3200 K for 4.5 ps, cooled it to 1400 K in 9 ps and then to 100 K, and relaxed it. r²SCAN at 500 eV (PAW, Γ point, dipole correction) then relaxed it for up to 12 steps, towards 0.12 eV/Å. Atoms tagged 0 stayed where the potentials put them, and those tagged 2 moved as one body. The undoped stacks' and crystalline oxides' values were calculated beforehand in the DFT code, with the same PAW files. A threshold shift is the vacuum step of a blank, which is the same stack with a layer of HfO₂, less this stack's. In trials with Tc alone, at eight cations a cell, no chain of bonds joined the silica to the hafnia in 8 of 11 cells. The shift of such a cell is that of two separate faces with the oxide between them, and not of a bonded gate stack. The blank's layer has as many cations as this one. What HSE06 adds to the blank is taken from a blank with eight. No cell was tested for whether bonds still join the silica to the hafnia.", "check_against_measurements": "At this dose the method failed its check. With La, Al and Y, mean shifts from the blank were 0.37 V off, where predicting no shift gives 0.29, though the three came out in the measured order. From the stack with no layer, which wasn't the check's zero, they were 0.20 V off. The measured values were interpolated or scaled from other doses, and the other elements and quantities are unchecked at this one. No measured shift was compared for Na. No measured shift was compared for Tc.", "limits": "There is no silicon channel, gate metal or fixed charge, and the layer was put at the interface by hand. The potentials have no explicit long-range electrostatics. PET-MAD's energies favour large dipoles more than r²SCAN's do, so it probably exaggerates differences between layers. The slab's free faces can set its gap. The melt's height is fixed by an assumed volume for each oxide, which the added thickness mostly repeats.", "note": "This is one small glass. Its step scatters from glass to glass by 0.6 to 1.2 V, depending on the layer, so only the mean of many is a prediction. A state's shares are as the DFT code divides it among the atoms, and another division would give other shares.", "zero_of_the_shifts": "The blank only adds HfO₂ to HfO₂, which should shift nothing, yet its vacuum step lies 0.41 ± 0.05 V from that of the stack with no layer, for an unknown cause. So the zero of these shifts is unsure by about that much, and those from the blank were mostly more negative than the measured ones.", "r2SCAN": {"vacuum_step_hafnia_less_silica_eV": -0.677, "slab_gap_eV": 1.608, "highest_filled_state_shares": {"O": 0.95, "Si": 0.0, "Hf": 0.05, "Tc": 0.0, "Na": 0.0}, "lowest_empty_state_shares": {"O": 0.48, "Si": 0.01, "Hf": 0.0, "Tc": 0.5, "Na": 0.01}, "threshold_shift_V": -1.078, "largest_force_left_eV_per_angstrom": 0.097, "dopants": {"Na": {"effective_coordination_number": 3.86, "oxygen_bond_angstrom": 2.396, "share_of_its_oxygens_on_Si": 0.08, "share_of_its_oxygens_on_Hf": 0.48}, "Tc": {"effective_coordination_number": 3.94, "oxygen_bond_angstrom": 1.715, "share_of_its_oxygens_on_Si": 0.04, "share_of_its_oxygens_on_Hf": 0.25}}, "Si_O_Si_bridges": 47, "oxygens_on_one_Si": 2, "O_O_bonds": 0}, "structure_from_the_learned_potentials": {"cell_angstrom": [10.5, 10.5, 32.0], "elements": "O O O O O O O O O Si O O Si Si O Si Si Si O O O O O O O Si O O O O O Si O O O O O O O O O O Si Si Si O Si O O O Si O O O Si Si O O Si Si Si O Si O Si Si O O Si O Si Si O Hf O O Hf Hf Hf O O Hf Hf O O O O Hf O O O O Hf Hf Hf Hf Hf O O O O Hf Hf O O O Hf O Hf O O O Hf Hf O O Hf O O Hf O Hf O O O Hf Hf O O O O O O Hf O O O O O O O O O O Tc O O Na O Na Tc O O O O O Tc Na O O O O O Tc Tc Na O Na O O Na O O O O O O O Tc O", "tags": "011011101101010001010010001001110010000111001101111111010001000001001111211122121221111211221111112221122222122211212222221212211111221222121111111111111111111111111111111111111111", "positions_angstrom": [[2.528, 2.356, 7.72], [2.261, 8.647, 10.817], [10.261, 2.378, 12.497], [9.384, 2.866, 5.447], [2.43, 2.914, 12.191], [0.557, 4.603, 11.42], [0.248, 0.045, 10.747], [5.701, 1.542, 8.105], [3.917, 1.871, 10.186], [2.543, 8.759, 9.215], [9.777, 0.232, 5.716], [9.565, 6.631, 12.117], [1.121, 2.605, 8.494], [8.788, 2.917, 12.936], [4.651, 5.591, 5.177], [5.046, 5.304, 8.331], [5.757, 1.38, 6.492], [10.5, 9.651, 9.394], [10.267, 6.33, 7.532], [7.612, 1.828, 12.82], [6.161, 8.542, 7.834], [0.676, 4.146, 8.337], [6.217, 7.733, 13.05], [8.3, 8.687, 6.165], [2.06, 7.514, 8.318], [2.782, 2.344, 6.101], [2.569, 0.365, 12.107], [6.246, 7.569, 5.392], [6.214, 5.723, 7.299], [10.093, 8.239, 10.146], [1.484, 9.882, 8.701], [9.57, 5.235, 11.316], [2.756, 3.814, 5.413], [6.211, 10.37, 6.018], [6.468, 1.938, 10.534], [10.495, 1.789, 7.652], [9.468, 9.701, 8.171], [2.093, 6.323, 6.008], [4.251, 1.66, 5.879], [4.1, 9.1, 9.11], [1.076, 2.36, 10.085], [6.4, 8.376, 10.422], [6.706, 8.83, 6.338], [8.045, 3.649, 6.033], [1.44, 9.802, 11.648], [4.824, 1.817, 12.602], [3.29, 5.213, 5.996], [8.387, 8.92, 12.128], [8.649, 3.375, 14.527], [4.871, 6.605, 9.276], [3.446, 1.721, 11.756], [5.38, 3.96, 9.202], [6.179, 10.252, 12.14], [0.497, 8.891, 12.632], [1.117, 7.121, 7.046], [6.288, 1.334, 12.03], [1.428, 1.684, 5.452], [7.371, 4.934, 5.205], [9.78, 4.975, 8.298], [0.947, 3.043, 11.562], [6.162, 5.963, 5.694], [6.855, 2.518, 6.057], [9.676, 9.382, 6.6], [8.59, 4.231, 7.473], [10.389, 1.69, 6.02], [5.419, 8.145, 9.185], [3.717, 4.89, 7.526], [0.492, 8.458, 6.355], [6.752, 8.744, 11.977], [9.179, 5.33, 9.756], [5.322, 2.35, 9.458], [9.771, 8.201, 11.757], [3.534, 9.13, 26.823], [3.547, 4.298, 21.426], [0.051, 2.843, 22.96], [9.099, 2.161, 18.522], [1.785, 2.729, 26.393], [1.786, 7.978, 26.39], [0.056, 4.327, 21.556], [7.037, 6.689, 26.759], [1.658, 2.928, 17.653], [3.534, 5.314, 25.292], [5.285, 7.977, 26.391], [1.766, 3.113, 21.095], [5.303, 9.362, 17.07], [0.879, 4.43, 14.745], [8.751, 8.378, 21.104], [0.038, 0.064, 25.292], [7.267, 9.876, 19.272], [5.34, 5.622, 21.133], [0.033, 3.88, 26.816], [5.284, 9.444, 25.003], [1.788, 1.712, 22.66], [5.292, 1.734, 22.661], [5.284, 6.976, 22.652], [0.022, 9.551, 21.476], [7.059, 4.319, 21.507], [7.016, 0.325, 23.146], [0.036, 6.69, 26.759], [3.536, 1.44, 26.765], [1.786, 4.193, 25.001], [7.03, 9.578, 21.507], [3.538, 9.568, 21.41], [8.787, 9.448, 24.999], [1.787, 1.467, 24.811], [8.788, 6.719, 24.805], [8.785, 2.727, 26.386], [0.036, 9.131, 26.817], [8.805, 1.729, 22.69], [7.032, 3.878, 26.812], [5.282, 1.465, 24.805], [7.036, 1.438, 26.756], [8.772, 6.998, 22.689], [1.802, 6.992, 22.671], [5.285, 6.716, 24.807], [0.04, 8.098, 22.902], [5.283, 2.728, 26.386], [8.784, 4.196, 24.998], [8.791, 1.468, 24.803], [0.034, 5.313, 25.291], [1.788, 6.715, 24.808], [7.035, 0.062, 25.29], [0.065, 0.308, 23.14], [3.535, 3.881, 26.818], [9.077, 4.432, 17.017], [7.034, 5.313, 25.291], [3.535, 0.063, 25.296], [0.07, 5.588, 23.164], [7.017, 8.104, 22.935], [5.305, 8.379, 21.062], [3.545, 2.847, 22.874], [3.522, 0.312, 23.076], [1.788, 9.442, 24.999], [8.786, 7.98, 26.387], [8.419, 7.483, 18.375], [3.535, 6.688, 26.763], [0.035, 1.439, 26.762], [5.283, 4.195, 24.996], [3.545, 8.109, 22.872], [7.036, 9.129, 26.816], [7.047, 2.848, 22.919], [7.391, 4.39, 19.232], [1.714, 0.37, 21.135], [10.233, 9.6, 19.193], [3.268, 3.484, 17.79], [8.822, 3.127, 21.116], [5.326, 0.387, 21.159], [5.945, 6.497, 19.092], [2.276, 6.813, 14.544], [4.225, 7.133, 13.577], [3.822, 8.943, 17.78], [10.026, 6.826, 15.121], [8.676, 9.74, 16.918], [8.781, 5.599, 21.291], [1.782, 5.614, 21.198], [10.366, 4.54, 19.365], [1.008, 5.997, 15.368], [6.052, 1.534, 19.185], [2.552, 9.168, 16.688], [5.325, 3.119, 21.064], [8.504, 4.255, 12.061], [6.779, 2.933, 16.802], [3.473, 4.506, 19.211], [8.958, 3.856, 18.6], [7.105, 3.867, 15.423], [1.687, 6.574, 19.17], [5.867, 3.582, 14.344], [7.954, 7.257, 14.381], [3.561, 5.564, 23.089], [4.233, 2.094, 18.006], [0.952, 1.329, 19.166], [1.354, 5.932, 17.058], [3.783, 4.294, 16.4], [3.516, 9.887, 19.224], [8.805, 0.355, 21.258], [6.998, 5.573, 23.147], [6.999, 5.53, 15.767], [1.786, 8.359, 21.056], [8.668, 9.158, 18.49], [3.888, 7.283, 18.247]]}, "structure_after_r2SCAN": {"cell_angstrom": [10.5, 10.5, 32.0], "elements": "O O O O O O O O O Si O O Si Si O Si Si Si O O O O O O O Si O O O O O Si O O O O O O O O O O Si Si Si O Si O O O Si O O O Si Si O O Si Si Si O Si O Si Si O O Si O Si Si O Hf O O Hf Hf Hf O O Hf Hf O O O O Hf O O O O Hf Hf Hf Hf Hf O O O O Hf Hf O O O Hf O Hf O O O Hf Hf O O Hf O O Hf O Hf O O O Hf Hf O O O O O O Hf O O O O O O O O O O Tc O O Na O Na Tc O O O O O Tc Na O O O O O Tc Tc Na O Na O O Na O O O O O O O Tc O", "tags": "011011101101010001010010001001110010000111001101111111010001000001001111211122121221111211221111112221122222122211212222221212211111221222121111111111111111111111111111111111111111", "positions_angstrom": [[2.528, 2.356, 7.72], [2.272, 8.691, 10.789], [10.288, 2.395, 12.47], [9.384, 2.866, 5.447], [2.461, 2.942, 12.183], [0.588, 4.62, 11.386], [0.276, 0.069, 10.718], [5.701, 1.542, 8.105], [3.953, 1.874, 10.204], [2.547, 8.775, 9.192], [9.777, 0.232, 5.716], [9.615, 6.646, 12.092], [1.121, 2.605, 8.494], [8.825, 2.97, 12.887], [4.651, 5.591, 5.177], [5.046, 5.304, 8.331], [5.757, 1.38, 6.492], [10.517, 9.662, 9.382], [10.267, 6.33, 7.532], [7.62, 1.904, 12.868], [6.161, 8.542, 7.834], [0.676, 4.146, 8.337], [6.343, 7.766, 13.149], [8.3, 8.687, 6.165], [2.06, 7.514, 8.318], [2.782, 2.344, 6.101], [2.582, 0.399, 12.108], [6.246, 7.569, 5.392], [6.214, 5.723, 7.299], [10.126, 8.254, 10.134], [1.489, 9.892, 8.661], [9.604, 5.262, 11.284], [2.756, 3.814, 5.413], [6.211, 10.37, 6.018], [6.497, 1.944, 10.547], [10.495, 1.789, 7.652], [9.468, 9.701, 8.171], [2.093, 6.323, 6.008], [4.251, 1.66, 5.879], [4.105, 9.102, 9.082], [1.106, 2.365, 10.081], [6.356, 8.387, 10.472], [6.706, 8.83, 6.338], [8.045, 3.649, 6.033], [1.461, 9.832, 11.638], [4.857, 1.863, 12.627], [3.29, 5.213, 5.996], [8.421, 8.955, 12.088], [8.785, 3.561, 14.437], [4.885, 6.607, 9.275], [3.479, 1.741, 11.773], [5.391, 3.962, 9.199], [6.235, 10.284, 12.181], [0.512, 8.926, 12.611], [1.117, 7.121, 7.046], [6.318, 1.365, 12.058], [1.428, 1.684, 5.452], [7.371, 4.934, 5.205], [9.78, 4.975, 8.298], [0.98, 3.066, 11.548], [6.162, 5.963, 5.694], [6.855, 2.518, 6.057], [9.676, 9.382, 6.6], [8.59, 4.231, 7.473], [10.389, 1.69, 6.02], [5.424, 8.152, 9.197], [3.717, 4.89, 7.526], [0.492, 8.458, 6.355], [6.778, 8.758, 12.016], [9.189, 5.378, 9.736], [5.35, 2.352, 9.467], [9.798, 8.213, 11.743], [3.964, 9.057, 26.72], [3.964, 4.205, 21.333], [0.477, 2.769, 22.847], [9.442, 2.072, 18.342], [2.215, 2.656, 26.289], [2.215, 7.906, 26.287], [0.478, 4.239, 21.441], [7.466, 6.616, 26.656], [2.014, 2.93, 17.566], [3.964, 5.242, 25.189], [5.715, 7.905, 26.288], [2.194, 3.013, 20.977], [5.631, 9.558, 16.837], [0.989, 4.686, 14.69], [9.177, 8.276, 21.008], [0.468, -0.008, 25.188], [7.67, 9.675, 19.176], [5.752, 5.52, 21.042], [0.462, 3.807, 26.713], [5.714, 9.372, 24.9], [2.209, 1.628, 22.554], [5.714, 1.651, 22.568], [5.708, 6.886, 22.557], [0.452, 9.458, 21.38], [7.475, 4.225, 21.406], [7.459, 0.252, 23.041], [0.466, 6.618, 26.656], [3.966, 1.367, 26.662], [2.215, 4.121, 24.898], [7.46, 9.481, 21.425], [3.966, 9.479, 21.325], [9.217, 9.376, 24.896], [2.217, 1.394, 24.708], [9.218, 6.647, 24.702], [9.215, 2.654, 26.282], [0.466, 9.059, 26.713], [9.231, 1.64, 22.577], [7.462, 3.805, 26.709], [5.712, 1.393, 24.702], [7.466, 1.366, 26.653], [9.2, 6.902, 22.587], [2.229, 6.9, 22.565], [5.715, 6.644, 24.704], [0.474, 8.02, 22.796], [5.713, 2.655, 26.283], [9.214, 4.124, 24.894], [9.22, 1.396, 24.7], [0.464, 5.241, 25.187], [2.217, 6.643, 24.704], [7.465, -0.011, 25.187], [0.489, 0.232, 23.027], [3.965, 3.808, 26.715], [9.32, 4.387, 16.937], [7.464, 5.241, 25.187], [3.965, -0.01, 25.193], [0.496, 5.511, 23.047], [7.44, 8.024, 22.841], [5.728, 8.267, 20.95], [3.963, 2.772, 22.779], [3.944, 0.238, 22.969], [2.218, 9.37, 24.896], [9.216, 7.908, 26.284], [8.801, 7.214, 18.439], [3.965, 6.616, 26.659], [0.465, 1.366, 26.659], [5.712, 4.122, 24.893], [3.972, 8.033, 22.776], [7.465, 9.057, 26.713], [7.469, 2.769, 22.812], [7.746, 4.246, 19.162], [2.134, 0.276, 21.026], [10.624, 9.409, 19.07], [3.622, 3.487, 17.643], [9.245, 3.026, 20.996], [5.76, 0.282, 21.085], [6.237, 6.553, 19.085], [2.589, 6.933, 14.48], [4.674, 6.442, 13.699], [4.21, 9.059, 17.615], [10.305, 7.182, 14.988], [9.011, 9.349, 16.819], [9.205, 5.502, 21.189], [2.205, 5.525, 21.085], [10.747, 4.415, 19.236], [1.223, 6.255, 15.283], [6.268, 1.375, 19.127], [2.864, 9.366, 16.65], [5.728, 3.011, 20.959], [8.523, 4.254, 11.955], [6.803, 3.322, 16.524], [3.877, 4.471, 19.082], [9.311, 3.76, 18.502], [7.326, 4.311, 15.269], [2.191, 6.588, 19.079], [6.115, 4.321, 14.097], [8.128, 7.979, 14.702], [3.981, 5.486, 22.982], [4.609, 2.103, 17.763], [1.33, 1.289, 19.077], [1.514, 6.202, 16.982], [4.015, 4.39, 16.269], [4.013, 9.905, 19.138], [9.234, 0.258, 21.142], [7.426, 5.497, 23.036], [7.455, 5.927, 15.784], [2.228, 8.263, 20.941], [9.058, 8.889, 18.44], [4.315, 7.374, 17.982]]}, "run_times": ["melt and quench of 2 cells with the learned potential PET-MAD, 64 runs (180 atoms): 3,535 to 6,091 s each on 4 vCPUs (AMD EPYC).", "r²SCAN relaxation, 128 runs (180 atoms): 208 to 1,401 s each on 16 vCPUs (AMD EPYC, Intel Xeon).", "HSE06 single point (180 atoms): 2,008 s on 16 vCPUs (AMD EPYC)."]}